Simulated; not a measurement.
{"formula": "TlRaIO6", "space_group": "P312", "property": "refractive index and optical absorption", "method": {"name": "r²SCAN by independent particles, moved to HSE06's gap, without excitons, local fields, phonons or spin–orbit coupling", "program": "dft", "known_error": "In our tests on 54 crystals with direct gaps over 1.2 eV, it missed the refractive index measured below the gap by 3% on average, while Abbe numbers were about a quarter too high, and absorption near the edge was often only half the measured."}, "notes": ["If p, d or f levels of Tl and I form a band edge, spin–orbit coupling mixes them, which can brighten a weak or forbidden transition, though not one that parity forbids, and can shrink the spread between polarisations.", "The onsets share the error of HSE06's gap. In our tests on 150 semiconductors to which it gave 1 to 4 eV, HSE06 missed the measured gap by 0.3 eV on average, and was up to about 1 eV too narrow in ionic ones.", "In our tests on five halides of Tl or Pb, HSE06's gap with the coupling was 0.4 to 1.0 eV narrower than the measured one.", "The remaining notes are on the crystal's structure and ground state.", "Nearly all the compounds of Ra from which the hull is built are copies of like elements' compounds, so a missing competing phase is likelier than usual.", "The gap in r²SCAN is typically 20 to 30% too narrow, by our tests."], "structure": {"cell": {"a": 5.593, "c": 5.794}, "sites": [["Tl", "1a", 0, 0, 0], ["Ra", "1d", "1/3", "2/3", 0.5], ["I", "1e", "2/3", "1/3", 0], ["O", "6l", 0.3819, 0.0691, 0.8091]], "relaxed_in": "r²SCAN", "starting_structure": "a guess, made by putting other elements into another crystal's structure, with its cell estimated from like compounds, by learned potentials and a fit to DFT's volumes"}, "values": {"refractive_index_at_long_wavelengths": 1.87, "electronic_permittivity": 3.49, "refractive_index_at_589_nm": 1.91, "refractive_index_at_589_nm_by_polarisation": {"across c": 1.94, "along c": 1.86}, "birefringence_at_long_wavelengths": 0.068, "birefringence_at_589_nm": 0.076, "abbe_number": 27, "onset_of_direct_absorption_at_1_per_μm_eV": 3.89, "onset_above_band_gap_eV": 0.76, "onset_of_direct_absorption_at_10_per_μm_eV": 4.53, "direct_absorption_at_589_nm_per_μm": 0, "efficiency_of_an_ideal_solar_cell_0.5_μm_thick_by_direct_absorption_percent": 0.6}, "ground_state": {"method": "r²SCAN", "program": "dft", "energy_above_hull_meV_per_atom": 0, "magnetic_order": "none"}, "notes_on_the_results": {"notes": ["Every transition is moved up by 1.03 eV, which makes the least direct gap 3.14 eV, as in HSE06. That is also its band gap, to within 0.02 eV.", "The transition across r²SCAN's least direct gap, at Γ, is weak: its Kane energy 2|p|²/m is 0.01 eV, as a mean over polarisations (0.02 across c and 0.00 along c). That is summed over the 2 transitions within about 0.03 eV of the lowest. The first transition at that point whose mean Kane energy is 1 eV or more lies 0.99 eV higher.", "Direct absorption that is under 1 per μm, but can still matter in a thick piece, begins at the least direct gap of 3.14 eV.", "Some polarisation reaches 1 per μm at 3.83 eV, and at 3.96 eV all of them do, a spread of 0.13 eV. By axis, it is first reached at 3.96 eV across c and 3.83 eV along c.", "Up to 10 eV, the mean ε₂, smoothed by 0.1 eV, has peaks of 2.8 at 5.8 eV and 2.1 at 7.3 eV.", "Sunlight (AM1.5G) offers 1.2 mA/cm² above the band gap of 3.13 eV, of which a film 500 nm thick on a mirror, with no reflection at its front, absorbs 0.2. With only the radiative loss of a perfect absorber with that gap, a film's efficiency would be 0.6%."]}, "run_times": {"this_property": ["HSE06 single point with band energies (9 atoms, 4×4×4 k-mesh, bands at 2 k-points): 35 s on 16 vCPUs (Intel Xeon).", "r²SCAN single point with independent-particle optics, 2 runs (9 atoms, 5×5×5 k-mesh): 24 s (1 k-point for the optics, 20 empty bands) and 9.1 min (37 empty bands, k·p interpolation between the k-points) on 4 vCPUs (Intel Xeon).", "Together these used 47 vCPU-minutes."]}}